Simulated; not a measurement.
{"formula": "Ba2Ag3InSb4", "space_group": "P-4m2", "property": "electric field gradients and quadrupole couplings", "method": {"name": "r²SCAN+rVV10", "program": "dft", "known_error": "In our tests on 74 crystals, 83 quadrupole couplings of various elements lay typically 10% from the measured ones, and within 25% four times in five, though small ones can be far off."}, "notes": ["The gradients are for atoms at rest. Vzz is the tensor's principal value of largest size. A coupling is the size of eQVzz/h, for the isotope's tabulated quadrupole moment Q (Stone, IAEA, INDC(NDS)-0833, 2021). A site's number counts its element's sites in the structure's order.", "Spin–orbit coupling is left out, which can move the gradients at and beside In and Sb. In our tests it moved some heavy elements' by next to nothing, and Bi's in Bi₂Se₃ by over half."], "caution": "Some of these results are doubtful; see the notes after them.", "structure": {"cell": {"a": 4.99, "c": 11.286}, "sites": [["Ba", "2g", 0, 0.5, 0.2589], ["Ag", "1a", 0, 0, 0], ["Ag", "2g", 0, 0.5, 0.6218], ["In", "1b", 0.5, 0.5, 0], ["Sb", "1c", 0.5, 0.5, 0.5], ["Sb", "1d", 0, 0, 0.5], ["Sb", "2g", 0, 0.5, 0.8645]], "relaxed_in": "r²SCAN+rVV10", "starting_structure": "a calculated one from the Alexandria database"}, "values": {"sites": {"Ba": {"Vzz_1e21_V_per_m2": 1.46, "asymmetry": 0.55, "isotope": "137Ba", "quadrupole_coupling_size_MHz": 8.31, "highest_NQR_line_MHz": 4.35}, "Ag1": {"Vzz_1e21_V_per_m2": -0.75, "asymmetry": 0.0}, "Ag2": {"Vzz_1e21_V_per_m2": -2.35, "asymmetry": 0.3}, "In": {"Vzz_1e21_V_per_m2": -7.13, "asymmetry": 0.0, "isotope": "115In", "quadrupole_coupling_size_MHz": 133, "highest_NQR_line_MHz": 22.2}, "Sb1": {"Vzz_1e21_V_per_m2": -30.1, "asymmetry": 0.0, "Vzz_axis": "along c", "isotope": "121Sb", "quadrupole_coupling_size_MHz": 396, "highest_NQR_line_MHz": 119}, "Sb2": {"Vzz_1e21_V_per_m2": -30.9, "asymmetry": 0.0, "Vzz_axis": "along c", "isotope": "121Sb", "quadrupole_coupling_size_MHz": 405, "highest_NQR_line_MHz": 122}, "Sb3": {"Vzz_1e21_V_per_m2": 15.1, "asymmetry": 0.46, "Vzz_axis": "at right angles to c", "isotope": "121Sb", "quadrupole_coupling_size_MHz": 198, "highest_NQR_line_MHz": 57.2}}}, "ground_state": {"method": "r²SCAN+rVV10", "program": "dft", "energy_above_hull_meV_per_atom": 44, "magnetic_order": "none"}, "notes_on_the_results": {"notes": ["By Löwdin's projections, Sb1's p orbital along the axis of Vzz holds 1.42 electrons, and the two across it 1.12 each on average; Sb2's p orbital along the axis of Vzz holds 1.42 electrons, and the two across it 1.12 each on average; Sb3's p orbital along the axis of Vzz holds 1.10 electrons, and the two across it 1.36 each on average. These counts move charge from anions to cations, so they compare only between sites with like neighbours, and to about 0.03 electron. In our tests such counts followed large changes of a gradient, but not always those of about 10%.", "At Ba, Ag1, Ag2 and In, a coarser mesh of k-points may change the gradient by up to a quarter, or by 0.04 × 10²¹ V/m² where it is small."]}, "run_times": {"this_property": ["r²SCAN+rVV10 single point with electric field gradients, 2 runs (10 atoms): 22 s (648 k-points) and 26 s (1,440 k-points) on 16 vCPUs (AMD EPYC).", "r²SCAN+rVV10 single point (10 atoms, 294 k-points): 63 s on 4 vCPUs (AMD EPYC).", "Together these used 17 vCPU-minutes."]}}